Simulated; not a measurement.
{"formula": "Fe4Pt5Al", "space_group": "P4/mmm", "property": "plasma frequency and Fermi velocity", "method": {"name": "r²SCAN", "program": "The DFT code and BoltzTraP2 26.3.1", "known_error": "In our tests on 28 metals, its plasma frequencies missed the measured ones by 13% in the median and were mostly too high, most of all in the magnets Fe and FeSn, at 1.7 and 2.6 times the measured."}, "notes": ["BoltzTraP2 interpolated the bands from 165 irreducible k-points. The sums over the Fermi surface are at 300 K, without spin–orbit coupling. The plasma frequency is Drude's, unscreened. All electrons are taken to have one mean free path λ, which isn't calculated. Correlations that make electrons heavier are left out.", "These are the figures of the magnetic order that is given, and can change much with that order.", "The remaining notes are on the crystal's structure and ground state.", "r²SCAN puts the magnetic metals Cr, Fe and Co too low in energy beside many of their compounds, so one that has been made can seem unstable, most of all where that element is among its competing phases.", "r²SCAN can give a metal moments that are too large, or that the real one lacks, and can choose the wrong order."], "caution": "The crystal's structure or ground state is in some doubt; see the notes after the results.", "values": {"plasma_frequency_eV": 5.99, "rms_fermi_velocity_1e5_m_per_s": 6.28, "resistivity_times_mean_free_path_1e-16_ohm_m2": 10.4, "lowest_plasma_frequency_eV": 5.71, "highest_plasma_frequency_eV": 6.12, "resistivity_times_mean_free_path_along_best_axis_1e-16_ohm_m2": 9.11, "resistivity_times_mean_free_path_along_worst_axis_1e-16_ohm_m2": 14.8, "spin_polarisation_of_current_percent": 45}, "structure": {"cell": {"a": 2.764, "c": 18.318}, "sites": [["Fe", "2g", 0, 0, 0.1004], ["Fe", "2g", 0, 0, 0.3007], ["Pt", "1c", 0.5, 0.5, 0], ["Pt", "2h", 0.5, 0.5, 0.201], ["Pt", "2h", 0.5, 0.5, 0.4056], ["Al", "1b", 0, 0, 0.5]], "relaxed_in": "r²SCAN", "starting_structure": "a calculated one from the Alexandria database"}, "ground_state": {"method": "r²SCAN", "program": "dft", "energy_above_hull_meV_per_atom": 11, "magnetic_order": "ferromagnetic", "kind_of_order_is_decided_in_this_method": false}, "notes_on_the_results": {"notes": ["The plasma frequency is 6.12 eV in the ab plane and 5.71 along c, with a root mean square of 5.99.", "The resistivity times λ is 9.11 × 10⁻¹⁶ Ω m² in the ab plane and 14.8 along c, with a harmonic mean of 10.4.", "The mean plasma frequency is 5.11 eV for the majority spin and 3.13 eV for the minority spin, which add in squares. In these sums the two spins have 0.12 and 0.37 states per eV and atom, with root-mean-square velocities of 10.8 and 3.78 × 10⁵ m/s. With one relaxation time, the current's spin polarisation is 45%, in favour of the majority spin.", "The remaining notes are on the crystal's structure and ground state.", "The magnetic order is undecided, since the lowest states are too close to rank with confidence."]}, "run_times": {"this_property": ["r²SCAN single point with band energies, 3 runs (10 atoms, 676 k-points, spin-polarised): from 16 s (bands at 77 k-points) to 35 s (bands at 320 k-points) on 16 vCPUs (AMD EPYC), summing to 71 s.", "BoltzTraP2, band interpolation and Boltzmann transport, 2 runs (10 atoms, 28 bands): 35 s (77 irreducible k-points) and 42 s (165 irreducible k-points) on 4 vCPUs (AMD EPYC).", "Together these used 24 vCPU-minutes."]}}